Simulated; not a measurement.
{"formula": "TlBa2LaSe4", "space_group": "P2/m", "property": "Bader charges", "method": {"name": "r²SCAN+rVV10, with Bader's analysis of the density", "program": "our DFT code", "known_error": "In our tests on over 100 crystals, our DFT code's and VASP's mean charges of an element differed by 0.01 e in the median, and by about 0.3 e at most, in perchlorates, where our DFT code's match a calculation with all the electrons."}, "notes": ["Sites are numbered by element in the order of the structure's list, and are given only where an element's atoms differ by 0.05 e or more.", "A Bader charge is not an oxidation state: in a salt it's usually smaller, and in an alloy it also counts how the atoms share the space.", "Our own script averages the atoms' charges, and gives any maximum of the density on a bond between two like atoms of a non-metal or metalloid to those atoms.", "The values leave out spin–orbit coupling.", "The remaining notes are on the crystal's structure and ground state.", "Without spin–orbit coupling, a narrow gap in r²SCAN+rVV10 of a compound of Sb, Te, Hg or Tl can be too wide as well as too narrow."], "values": {"mean_charges_e": {"Tl": 0.49, "Ba": 1.43, "La": 1.86, "Se": -1.3}, "charges_of_unlike_sites_e": {"Ba1": 1.47, "Ba2": 1.39, "Se1": -1.33, "Se2": -1.28}, "mean_basin_volumes_Å3": {"Tl": 30.8, "Ba": 28.2, "La": 23.4, "Se": 39.2}}, "structure": {"cell": {"a": 7.742, "b": 4.558, "c": 8.007, "beta": 108.89}, "sites": [["Tl", "1a", 0, 0, 0], ["Ba", "1e", 0.5, 0.5, 0], ["Ba", "1g", 0.5, 0, 0.5], ["La", "1f", 0, 0.5, 0.5], ["Se", "2m", 0.2314, 0, 0.7302], ["Se", "2n", 0.2399, 0.5, 0.2691]], "relaxed_in": "r²SCAN+rVV10", "starting_structure": "a calculated one from the Alexandria database"}, "ground_state": {"method": "r²SCAN+rVV10", "program": "our DFT code", "energy_above_hull_meV_per_atom": 56, "magnetic_order": "none"}, "run_times": {"this_property": ["Our DFT code, r²SCAN+rVV10 single point with Bader charges (8 atoms, 144 k-points): 50 s on 4 vCPUs (Intel Xeon)."]}}